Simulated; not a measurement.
{"subject": "A step of wet etching: the Ge–Si bond of GeH₂(SiH₃)–SiH₃, attacked in water by HF, with no further water molecules", "context": "The cluster is a free molecule that stands for one site of SiGe, with no lattice to hold it. The etchant is met in dilute HF. Clusters and etchants are crossed systematically, so this needn't be a workable etch, and one step's rate isn't a film's etch rate.", "cluster_smiles": "[SiH3][GeH2:1][SiH3:2]", "etchant_smiles": "[FH:3]", "numbered_atoms": "1 is the centre, 2 leaves it, and 3 or an atom like it attacks. Protons on N, O, S and halogens are free to move, so the names are of the starting forms.", "total_charge": 0, "method": {"search": "A learned potential (OrbMol-v2), with a correction for the solvent that we fitted to DFT, searched at random for the complexes, intermediates and saddles, with protons passing directly or by way of the other molecules. It kept only paths on which the named etchant breaks the named bond, though a water may bind the centre too, and which leave the cluster's other bonds whole. So an attack by another of the molecules, on another bond or on a capping group may be faster. Most of that search ran on a quicker network that we taught to copy the potential, which then refined the lowest. All structures are closed shells, so no path by way of radicals, or of the solid's own electrons and holes, was searched.", "structures_and_vibrations": "B3LYP-D4 in PySCF, in a C-PCM continuum of water with SMD's radii (but at least 2 Å for metals), then converged the lowest candidates, followed each saddle downhill to both its ends by relaxations in short steps, and gave the vibrations, by differences of its forces. Its basis is def2-SVP on H to F, and def2-TZVP on heavier atoms without the main groups' f functions, with diffuse functions on N, chalcogens and halogens. Every structure, vibration and energy here is from DFT or beyond. ", "energies": "Final energies are single points by PySCF, in the def2-TZVPD basis with density fitting, in SMD's continuum of water at 25 °C, with SMD18's radii for Br and I and at least 2 Å for each metal. Elements past Kr have def2's scalar-relativistic core potentials, and there is no other relativity, no spin–orbit coupling and no counterpoise correction. The second continuum is C-PCM, with 1.2 times the van der Waals radii (1.32 Å for H, and at least 2.4 Å for metals) and no surface tensions. The values in a vacuum are on the same structures. There most ions with two or more negative charges don't bind their last electrons, which only the basis holds in. CCSD(T) is a composite estimate of its basis limit in a vacuum, with ωB97M-V's solvation energy added: Hartree–Fock in quadruple zeta, MP2's correlation extrapolated from triple and quadruple zeta (both by PySCF), and Psi4's DLPNO-CCSD(T) less its local MP2 in triple zeta, with its normal cut-offs, but for a tight one on pairs and looser ones on triples. The bases are jun-cc-pV(n+d)Z for H, B to F and Al to Cl, cc-pwCVnZ for the d block, and aug-cc-pwCVnZ less its highest diffuse shell for the heavier p block, with core potentials from Cu on. The d block's outer cores and the heavier p block's d shells are correlated, and other cores are frozen. On 14 small reactions of ours, the local approximation was 0.014 eV (0.6% of their mean size) from canonical CCSD(T) on average, and at most 0.04 eV (3%), and bound every complex a little too weakly.", "charges_and_bond_orders": "Charges, Wiberg's bond orders (both in intrinsic atomic orbitals) and frontier levels are ωB97M-V's in SMD. Atoms are numbered by their lines in that point's own structure, and angles are in degrees.", "free_energies": "A free energy adds to each method's energy the zero-point and thermal terms of a rigid rotor and harmonic oscillator, with Grimme's free-rotor entropy for soft modes, at 1 mol/L. Each state is the lowest arrangement that was found for it, with no symmetry number or entropy of conformers, so values are for one bond. Changes of conformer and of hydrogen bonds, the moves of protons away from an intermediate's centre or within the reactants' and products' complexes, and a metal's uptake of water are all taken to be fast.", "barriers_and_rates": "The barrier is the largest rise in free energy along the path, from the separate reactants, their complex, or any intermediate that is reached before that rise's top. B3LYP-D4, with estimated thermal terms, judges which minima off the path are so reached. But where such a minimum seemed deep enough to raise the barrier, and its way in lay within about 30 kJ/mol of that top, ωB97M-V at 25 °C settles it for all methods. Every method's barrier is along the path that is lowest by ωB97M-V, which needn't be its own lowest. Rates are Eyring's, with no tunnelling or recrossing. The continuum is that of pure water at 25 °C at every temperature, which is a rough stand-in for a hot or concentrated bath, and its own entropy is counted in the energy. Bringing molecules together costs a gas's entropy here, so a barrier from the separate reactants probably grows too fast with temperature, by roughly 15 kJ/mol in 100 K, and these rates give no reliable activation energy."}, "known_errors": "These calculations missed their check against measurements, in every method. On 31 measured rates of molecules in water, ωB97M-V's barriers are 13 kJ/mol (17%) off on average, which is over a hundredfold in rate. It orders 49 of 53 clearly different pairs of molecules' rates rightly, but its differences are about as far off as the measured ones are large. Against 19 etch rates of Si, Ge and their compounds, each taken as one site's barrier, it's 27 kJ/mol (30%) off, and orders only 16 of 21 clear pairs rightly, so it doesn't predict selectivities. Its 22 activation energies are 30 kJ/mol (51%) too low on average. No molecule tested an oxidation, fluoride's attack on Si, or any bond of Si or Ge but Si–O, and nothing tested HfO₂, ZrO₂, a low-k film or any III–V compound but AlN. For bonds of Ge, ωB97M-V rightly makes SiGe slower than Si in TMAH, but with a barrier 40 kJ/mol (46%) too high. That of Ge in H₂O₂ is 57 (83%) too high, which wrongly makes it slower than Si there, though it really etches far faster. In our own tests, three new searches in place of the one, with an earlier and less thorough way of following them up, moved 102 barriers by 4 kJ/mol (6%) on average, 13 of them by over 10, and by at most 26. Converging and vibrating the structures again in a triple-zeta basis on every atom moved 21 smaller cases' barriers by 1.2 kJ/mol (1.4%) on average, and by at most 4. The forces leave out the grid's response. Adding it, on a finer grid, moved 34 structures' free energies by 0.3 kJ/mol on average (0.4% of a typical barrier), and by at most 3.", "separate_reactants": {"about": "The zero of every level is the cluster alone at 1 mol/L, and the etchant together with its waters at 1 mol/L, each in the continuum.", "cluster": {"centre": "Ge2", "centre's_charge": 0.05, "centre's_neighbours": [{"atoms": "Ge2–Si3", "group": "SiH₃, which leaves", "length_ang": 2.391, "bond_order": 1.0, "charge": 0.44}, {"atoms": "Ge2–Si1", "group": "SiH₃", "length_ang": 2.391, "bond_order": 1.0, "charge": 0.44, "angle_from_the_leaving_atom": 111}, {"atoms": "Ge2–H7", "group": "H", "length_ang": 1.545, "bond_order": 0.97, "charge": -0.07, "angle_from_the_leaving_atom": 109}, {"atoms": "Ge2–H8", "group": "H", "length_ang": 1.545, "bond_order": 0.97, "charge": -0.07, "angle_from_the_leaving_atom": 109}], "highest_filled_eV": -9.633, "lowest_empty_eV": 1.108}, "etchant_with_its_waters": {"molecules": "HF", "highest_filled_eV": -14.328}}, "mechanism": "direct: no adduct of the new group was found to lie on the path", "lowest_path_found": [{"point": "the reactants' complex", "molecules": "GeSi₂H₈ + HF", "free_energy_at_25_C_kJ_per_mol": {"ωB97M-V": 22.3, "PBE0-D3(BJ)": 20.3, "r²SCAN-D4": 21.4, "LC-ωPBE-D3(BJ)": 23.2, "CCSD(T)": 23.0, "ωB97M-V in C-PCM": 27.9}, "energy_without_thermal_terms_by_ωB97M-V_kJ_per_mol": -6.6, "centre": "Ge2", "centre's_charge": 0.07, "centre's_neighbours": [{"atoms": "Ge2–Si3", "group": "SiH₃, which leaves", "length_ang": 2.39, "bond_order": 1.0, "charge": 0.45}, {"atoms": "Ge2–Si1", "group": "SiH₃", "length_ang": 2.39, "bond_order": 1.0, "charge": 0.45, "angle_from_the_leaving_atom": 113}, {"atoms": "Ge2–H8", "group": "H", "length_ang": 1.543, "bond_order": 0.97, "charge": -0.06, "angle_from_the_leaving_atom": 111}, {"atoms": "Ge2–H9", "group": "H", "length_ang": 1.555, "bond_order": 0.94, "charge": -0.1, "angle_from_the_leaving_atom": 108}]}, {"point": "saddle 1", "what": "Between the two ends of its descents, Ge2–F4 forms, Ge2–Si3 breaks and H13 moves from F4 to Si3.", "unstable_mode_per_cm": "675i", "that_mode_mostly_changes": ["F4–H13", "Si3–H13"], "free_energy_at_25_C_kJ_per_mol": {"ωB97M-V": 195.7, "PBE0-D3(BJ)": 197.4, "r²SCAN-D4": 185.2, "LC-ωPBE-D3(BJ)": 200.2, "CCSD(T)": 210.1, "ωB97M-V in C-PCM": 205.4}, "energy_without_thermal_terms_by_ωB97M-V_kJ_per_mol": 170.0, "centre": "Ge2", "centre's_charge": 0.41, "centre's_neighbours": [{"atoms": "Ge2–Si3", "group": "SiH₄, which leaves", "length_ang": 2.748, "bond_order": 0.35, "charge": 0.65}, {"atoms": "Ge2–Si1", "group": "SiH₃", "length_ang": 2.384, "bond_order": 0.97, "charge": 0.51, "angle_from_the_leaving_atom": 117}, {"atoms": "Ge2–F4", "group": "F", "length_ang": 2.744, "bond_order": 0.07, "charge": -0.82, "hydrogen_bonds_accepted": 1, "angle_from_the_leaving_atom": 67}, {"atoms": "Ge2–H8", "group": "H", "length_ang": 1.542, "bond_order": 0.92, "charge": -0.06, "angle_from_the_leaving_atom": 78}, {"atoms": "Ge2–H9", "group": "H", "length_ang": 1.531, "bond_order": 0.97, "charge": -0.04, "angle_from_the_leaving_atom": 104}], "other_changing_bonds": [{"atoms": "Si3–H13", "length_ang": 1.67, "bond_order": 0.48}, {"atoms": "F4–H13", "length_ang": 1.528, "bond_order": 0.1}]}, {"point": "the products' complex", "molecules": "GeSiH₅F + SiH₄", "free_energy_at_25_C_kJ_per_mol": {"ωB97M-V": -10.7, "PBE0-D3(BJ)": 6.2, "r²SCAN-D4": -4.7, "LC-ωPBE-D3(BJ)": -2.8, "CCSD(T)": 2.8, "ωB97M-V in C-PCM": -6.3}, "energy_without_thermal_terms_by_ωB97M-V_kJ_per_mol": -36.6, "centre": "Ge2", "centre's_charge": 0.72, "centre's_neighbours": [{"atoms": "Ge2–Si3", "group": "SiH₄, which leaves", "length_ang": 4.005, "bond_order": 0, "charge": 0.57}, {"atoms": "Ge2–Si1", "group": "SiH₃", "length_ang": 2.398, "bond_order": 0.97, "charge": 0.43}, {"atoms": "Ge2–F4", "group": "F", "length_ang": 1.819, "bond_order": 0.58, "charge": -0.61, "hydrogen_bonds_accepted": 0}, {"atoms": "Ge2–H8", "group": "H", "length_ang": 1.538, "bond_order": 0.94, "charge": -0.09}, {"atoms": "Ge2–H9", "group": "H", "length_ang": 1.537, "bond_order": 0.94, "charge": -0.09}]}], "barrier": {"at_25_C_kJ_per_mol": {"ωB97M-V": 195.7, "PBE0-D3(BJ)": 197.4, "r²SCAN-D4": 185.2, "LC-ωPBE-D3(BJ)": 200.2, "CCSD(T)": 210.1, "ωB97M-V in C-PCM": 205.4}, "range_over_the_methods_kJ_per_mol": 24.9, "that_range_as_percent_of_ωB97M-V's_barrier": 13, "by_ωB97M-V_it_runs": "from the separate reactants to saddle 1", "its_parts_by_ωB97M-V_kJ_per_mol": {"energy_in_a_vacuum": 213.4, "the_continuum": -43.5, "zero_point_energy": -2.9, "thermal_enthalpy": -1.5, "minus_T_times_entropy": 30.1}, "the_same_rise_by_the_structures'_B3LYP-D4_kJ_per_mol": 185.3}, "rates": [{"celsius": 25, "barrier_by_ωB97M-V_kJ_per_mol": 195.7, "log10_of_the_rate_per_second_with_1_mol_per_L_of_etchant": {"ωB97M-V": -21.5, "PBE0-D3(BJ)": -21.8, "r²SCAN-D4": -19.7, "LC-ωPBE-D3(BJ)": -22.3, "CCSD(T)": -24.0, "ωB97M-V in C-PCM": -23.2}, "log10_of_the_dilute_rate_constant_from_the_separate_reactants_by_ωB97M-V_L_per_mol_s": -21.5}, {"celsius": 80, "barrier_by_ωB97M-V_kJ_per_mol": 201.3, "log10_of_the_rate_per_second_with_1_mol_per_L_of_etchant": {"ωB97M-V": -16.9, "PBE0-D3(BJ)": -17.2, "r²SCAN-D4": -15.4, "LC-ωPBE-D3(BJ)": -17.6, "CCSD(T)": -19.0, "ωB97M-V in C-PCM": -18.4}}], "net_reaction": {"about": "That bond's reaction with the neutral reagent, between separate molecules in the continuum with no explicit water, each at 1 mol/L but for water, which is pure. Against eight measured equilibria, ωB97M-V's net reactions are 28 kJ/mol (109%) too favourable for the four in which HF replaces a borate's OH, and 6 (47%) off on average for the rest. Against the NBS tables (Wagman et al., J. Phys. Chem. Ref. Data 11, Suppl. 2, 1982), ωB97M-V in SMD hydrates a lone HF 14 kJ/mol (43%) too weakly, and a water 4 kJ/mol (16%) too strongly, which by itself makes the side with HF too high.", "smiles": "F + [SiH3][GeH2][SiH3] >> [F][GeH2][SiH3] + [SiH4]", "free_energy_at_25_C_kJ_per_mol": {"ωB97M-V": -35.2, "PBE0-D3(BJ)": -17.0, "r²SCAN-D4": -30.0, "LC-ωPBE-D3(BJ)": -25.3, "CCSD(T)": -23.0, "ωB97M-V in C-PCM": -32.1}, "energy_without_thermal_terms_by_ωB97M-V_kJ_per_mol": -26.7}, "starts_in_the_search": 19547, "series": ["Ge–SiH₃, with H or SiH₃ on the centre, in which what changes is the number of SiH₃ groups on the centre", "Ge(SiH₃)–SiH₃, with H or OH on the centre, in which what changes is the number of OH groups on the centre", "Ge(SiH₃)–SiH₃, with H or F on the centre, in which what changes is the number of F groups on the centre", "MH₂ with two M′H₃ groups, one of which leaves, in which what changes is the elements M and M′", "GeH₂(SiH₃)–SiH₃ with each etchant"], "structures_ang": {"the separate cluster": ["Si -1.481 -1.152 -0.720", "Ge -0.502 0.791 0.270", "Si 1.864 0.550 0.514", "H -1.223 -2.344 0.131", "H -2.951 -0.991 -0.875", "H -0.888 -1.396 -2.061", "H -0.806 2.025 -0.609", "H -1.141 1.042 1.655", "H 2.465 1.764 1.126", "H 2.170 -0.618 1.382", "H 2.494 0.328 -0.813"], "the reactants' complex": ["Si 0.904 1.758 0.681", "Ge -0.594 0.401 -0.595", "Si -1.503 -1.408 0.676", "F 2.479 -1.526 -1.759", "H 2.004 0.919 1.223", "H 1.492 2.833 -0.160", "H 0.176 2.381 1.816", "H -1.721 1.261 -1.204", "H 0.177 -0.193 -1.808", "H -0.401 -2.255 1.200", "H -2.286 -0.878 1.822", "H -2.395 -2.248 -0.165", "H 1.671 -1.045 -1.730"], "saddle 1": ["Si 0.612 -0.316 2.172", "Ge 0.225 -1.045 -0.064", "Si -1.013 0.733 -1.753", "F 1.482 1.392 -0.149", "H 0.119 -1.378 3.088", "H 2.063 -0.117 2.371", "H -0.159 0.925 2.398", "H -1.104 -1.763 -0.376", "H 1.368 -1.622 -0.904", "H -1.090 -0.309 -2.796", "H -0.548 2.027 -2.295", "H -2.255 0.857 -0.965", "H 0.300 0.617 -0.728"], "the products' complex": ["Si -0.640 1.707 0.588", "Ge -0.672 -0.454 1.625", "Si 1.081 -1.000 -1.934", "F -0.947 -0.096 3.387", "H -0.738 1.551 -0.884", "H -1.802 2.481 1.089", "H 0.622 2.404 0.938", "H -1.864 -1.358 1.268", "H 0.653 -1.234 1.640", "H 1.840 -0.031 -1.106", "H 1.930 -2.181 -2.227", "H -0.124 -1.436 -1.184", "H 0.660 -0.353 -3.200"]}, "run_times": ["search by a learned potential (OrbMol-v2) plus a model of solvation, 2 runs (11 to 13 atoms): 19 to 833 s each on 16 vCPUs (AMD EPYC).", "convergence of saddles, with the descents to their ends, by B3LYP-D4 in C-PCM water, in PySCF (13 atoms): 315 s on 4 vCPUs (AMD EPYC).", "relaxation of the lowest candidates by B3LYP-D4 in C-PCM water, in PySCF, 6 runs (2 to 13 atoms): 12 to 195 s each on 4 vCPUs (AMD EPYC).", "vibrations by B3LYP-D4 in C-PCM water, in PySCF, 7 runs (2 to 13 atoms): 7 to 313 s each on 4 vCPUs (AMD EPYC, Intel Xeon).", "search by a learned potential (OrbMol-v2) plus a model of solvation, 3 runs (2 to 8 atoms): 11 to 25 s each on 4 vCPUs (AMD EPYC).", "def2-TZVPD single points in PySCF, in four functionals in SMD water, and in ωB97M-V also in C-PCM and a vacuum, 7 runs (2 to 13 atoms): 11 to 150 s each on 4 vCPUs (AMD EPYC, Intel Xeon)."]}